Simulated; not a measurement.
{"formula": "Pt6GaSi", "space_group": "I-42m", "property": "relaxed structure and formation energy", "method": {"name": "r²SCAN", "program": "our DFT code", "known_error": "On alloys and other crystals with few anions or none in our tests, it missed measured formation enthalpies by 0.05 eV per atom and volumes by 1.5% on average. Its competing phases and elements may have used any of our builds. Put on one zero, their energies agreed within 0.13 meV per atom in nine of ten, but about one magnetic run in fifty ended in another state."}, "notes": ["A learned potential took the relaxation's first steps, and DFT finished it. No distortion of lower symmetry was looked for, except any that an order of spins or orbitals brings, so the crystal may be unstable against one.", "The values with spin–orbit coupling rest on a further run, with no atom moved. All the others leave it out. In our tests on six compounds, our DFT code and VASP differed by 0.01 eV per atom on average in the coupling's effect on the formation energy.", "The hull is built from a list of measured and predicted phases of these elements, in the same method. Most of those were relaxed by a learned potential and then loosely by DFT, which in a few left the potential's cell as it was.", "In our tests the cohesive energies of 22 transition metals missed by 0.4 eV per atom on average, and a compound carries its elements' errors in proportion.", "The states at the Fermi level are averaged over about 0.1 eV.", "A label such as Pt1 counts that element's sites, in the structure's order.", "The formation energy is relative to fcc Pt, α-Ga and diamond Si."], "values": {"formation_energy_eV_per_atom": -0.498, "energy_above_hull_meV_per_atom": 44, "cohesive_energy_eV_per_atom": 5.7, "band_gap_eV": 0.0, "states_at_fermi_level_per_eV_per_atom": 0.54, "unenhanced_sommerfeld_coefficient_mJ_per_K2_per_mol_of_atoms": 1.27, "density_g_per_cm3": 17.7, "volume_Å3_per_atom": 14.87, "magnetic_order": "none", "formation_energy_with_spin_orbit_eV_per_atom": -0.463, "band_gap_with_spin_orbit_eV": 0.0, "states_at_fermi_level_with_spin_orbit_per_eV_per_atom": 0.58, "dimensions_of_bonding": 3, "is_polar": false, "nearest_neighbours_Å": {"Pt–Si": 2.4, "Pt–Ga": 2.53}, "neighbours": {"Pt1": "2 Ga at 2.74 Å, 2 Si at 2.74 Å and 8 Pt (4 at 2.75 and 4 at 2.87 Å) [distorted cuboctahedron]", "Pt2": "1 Si at 2.40 Å, 2 Ga at 2.53 and 3.07 Å and 9 Pt at 2.75 to 2.93 Å", "Ga": "12 Pt (4 at 2.53, 4 at 2.74 and 4 at 3.07 Å) [distorted cuboctahedron]", "Si": "8 Pt (4 at 2.40 and 4 at 2.74 Å)"}, "shortest_distances_of_other_pairs_Å": {"Ga–Si": 3.87}, "lowest_mixture_of_other_formulas": [{"formula": "Pt3Ga", "space_group": "P4/mbm", "share_of_atoms": 0.5, "formation_energy_eV_per_atom": -0.48, "structure_is_from": "the Materials Project"}, {"formula": "Pt5Si2", "space_group": "I4/m", "share_of_atoms": 0.438, "formation_energy_eV_per_atom": -0.69, "structure_is_from": "our own calculations"}, {"formula": "Pt", "share_of_atoms": 0.062}], "energy_above_that_mixture_meV_per_atom": 44}, "structure": {"cell": {"a": 5.479, "c": 7.927}, "sites": [["Pt", "4c", 0, 0.5, 0], ["Pt", "8i", 0.1891, 0.1891, 0.2601], ["Ga", "2a", 0, 0, 0], ["Si", "2b", 0, 0, 0.5]], "relaxed_in": "r²SCAN", "before_relaxation": {"source": "a guess, made by putting other elements into another crystal's structure, and relaxing or resizing it with learned potentials", "space_group": "I-42m", "cell": {"a": 5.47, "c": 7.979}, "sites": [["Pt", "4c", 0, 0.5, 0], ["Pt", "8i", 0.1874, 0.1874, 0.2591], ["Ga", "2a", 0, 0, 0], ["Si", "2b", 0, 0, 0.5]]}}, "notes_on_the_results": {"notes": ["Learned potentials relaxed some other structures of this formula and put them higher, and DFT didn't calculate them. The nearest is in space group P4/mmm, and is estimated to lie about 90 meV per atom higher.", "The relaxed crystal is itself among the listed phases, one built by analogy with a form of Pt₆GaGe.", "No lower state came from starting with parallel spins."]}, "run_times": {"relaxation_and_ground_state": ["The learned potential PET-MAD, first guess at the structure, which DFT may not use (8 atoms): 15 s on 4 vCPUs (AMD EPYC).", "Our DFT code, r²SCAN single point, 5 runs (8 atoms): from 8 s (7×7×7 k-mesh, light settings) to 18 s (9×9×9 k-mesh) on 4 vCPUs (AMD EPYC), summing to 63 s.", "Our DFT code, r²SCAN relaxation (8 atoms, 7×7×7 k-mesh, 5 steps): 19 s on 4 vCPUs (AMD EPYC).", "Our DFT code, r²SCAN single point with band energies (8 atoms, 7×7×7 k-mesh, bands at 163 k-points): 26 s on 4 vCPUs (AMD EPYC).", "Our DFT code, r²SCAN single point with density of states (8 atoms, 6×6×6 k-mesh, 12×12×12 k-mesh for the density of states): 22 s on 4 vCPUs (AMD EPYC).", "Our DFT code, r²SCAN+SOC single point with density of states (8 atoms, 6×6×6 k-mesh, 12×12×12 k-mesh for the density of states): 24 s on 16 vCPUs (AMD EPYC).", "Together these used 16 vCPU-minutes."]}}